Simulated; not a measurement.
{"series": "AlN, in a cell of 48 formula units, as a film", "what_changes": "the strain", "about": "These values are gathered from the members' own records, and the series may have further members that aren't given here. A pair of members is compared in the methods that have both. The methods disagree on it if two put it in opposite orders, each by more than any stated margin, and it's otherwise too close to tell if one is within that margin. Signs are counted likewise. A percentage is null where the mean size is within the margin. Agreement between methods doesn't show that they're right.", "quantities": [{"quantity": "the wurtzite phase's gap, in eV", "methods_and_checks": ["DFT, from structures that the learned potential PET-MAD proposed. Each semilocal functional has its own relaxations, and any other method is a single point on those of r²SCAN+rVV10. A film is a bulk cell, strained from its own composition's stress-free wurtzite phase. The gap counts a defect's level. The nearest checks against measurements follow. The HSE06 gap, against AlScN, AlBN, AlYN and ZnMgO films: 12% off on 13 values (mark 10%); the changes are 39% off; 7 of 8 go the right way. This missed our marks."], "members": [{"member": "-3%", "r²SCAN+rVV10": 5.31, "r²SCAN": 5.32, "PBEsol": 4.49, "LDA": 4.72, "HSE06": 6.08, "G₀W₀@r²SCAN": 6.89}, {"member": "-2%", "r²SCAN+rVV10": 5.27, "r²SCAN": 5.27, "PBEsol": 4.45, "LDA": 4.77, "HSE06": 6.02, "G₀W₀@r²SCAN": 6.83}, {"member": "-1%", "r²SCAN+rVV10": 5.11, "r²SCAN": 5.12, "PBEsol": 4.32, "LDA": 4.63, "HSE06": 5.85, "G₀W₀@r²SCAN": 6.65}, {"member": "0%", "r²SCAN+rVV10": 4.89, "r²SCAN": 4.9, "PBEsol": 4.11, "LDA": 4.42, "HSE06": 5.63, "G₀W₀@r²SCAN": 6.42}, {"member": "1%", "r²SCAN+rVV10": 4.68, "r²SCAN": 4.69, "PBEsol": 3.91, "LDA": 4.21, "HSE06": 5.41, "G₀W₀@r²SCAN": 6.19}, {"member": "2%", "r²SCAN+rVV10": 4.47, "r²SCAN": 4.48, "PBEsol": 3.7, "LDA": 4.0, "HSE06": 5.2, "G₀W₀@r²SCAN": 5.96}, {"member": "3%", "r²SCAN+rVV10": 4.26, "r²SCAN": 4.27, "PBEsol": 3.51, "LDA": 3.8, "HSE06": 4.99, "G₀W₀@r²SCAN": 5.73}], "agreement": {"margin": 0.03, "all methods": {"on_each_member's_sign": {"agree": 7, "disagree": 0}, "on_each_pair's_order": {"agree": 20, "disagree": 1}}, "r²SCAN against r²SCAN+rVV10": {"on_each_member's_sign": {"agree": 7, "disagree": 0}, "on_each_pair's_order": {"agree": 21, "disagree": 0}, "mean_difference": 0.00857, "mean_absolute_difference_as_percent_of_the_mean_size": 0.2, "mean_absolute_difference_in_changes_between_members_as_percent_of_their_mean_size": 0.6}, "PBEsol against r²SCAN+rVV10": {"on_each_member's_sign": {"agree": 7, "disagree": 0}, "on_each_pair's_order": {"agree": 21, "disagree": 0}, "mean_difference": -0.786, "mean_absolute_difference_as_percent_of_the_mean_size": 16.2, "mean_absolute_difference_in_changes_between_members_as_percent_of_their_mean_size": 6.4}, "LDA against r²SCAN+rVV10": {"on_each_member's_sign": {"agree": 7, "disagree": 0}, "on_each_pair's_order": {"agree": 20, "disagree": 1}, "mean_difference": -0.491, "mean_absolute_difference_as_percent_of_the_mean_size": 10.1, "mean_absolute_difference_in_changes_between_members_as_percent_of_their_mean_size": 8.9}, "HSE06 against r²SCAN+rVV10": {"on_each_member's_sign": {"agree": 7, "disagree": 0}, "on_each_pair's_order": {"agree": 21, "disagree": 0}, "mean_difference": 0.741, "mean_absolute_difference_as_percent_of_the_mean_size": 15.3, "mean_absolute_difference_in_changes_between_members_as_percent_of_their_mean_size": 3.3}, "G₀W₀@r²SCAN against r²SCAN+rVV10": {"on_each_member's_sign": {"agree": 7, "disagree": 0}, "on_each_pair's_order": {"agree": 21, "disagree": 0}, "mean_difference": 1.53, "mean_absolute_difference_as_percent_of_the_mean_size": 31.4, "mean_absolute_difference_in_changes_between_members_as_percent_of_their_mean_size": 9.7}}}, {"quantity": "the barrier to uniform reversal by the layered hexagonal structure, in meV per formula unit", "methods_and_checks": ["DFT, from structures that the learned potential PET-MAD proposed. Each semilocal functional has its own relaxations, and any other method is a single point on those of r²SCAN+rVV10. A film is a bulk cell, strained from its own composition's stress-free wurtzite phase. A barrier is its top over the starting state, so it leaves out the larger climb from any lower structure on the way. Barriers have no measured values. The nearest checks against measurements follow, for r²SCAN+rVV10. The steepest slope of a uniform reversal's energy against its polarisation, in stress-free cells, against alloy films' coercive fields: 4.0 times as large on 9 values (mark 50%). This missed our marks. In clamped AlScN it's 6 times. Films switch by nuclei and moving walls. That slope's relative changes, against those of coercive fields: the changes are 39% off; 12 of 14 go the right way. This met our marks."], "members": [{"member": "-3%", "r²SCAN+rVV10": 707.7, "r²SCAN": 707.1, "PBEsol": 664.0, "LDA": 685.1, "HSE06": 700.5, "RPA@r²SCAN": 699.9}, {"member": "-2%", "r²SCAN+rVV10": 609.6, "r²SCAN": 611.4, "PBEsol": 567.5, "LDA": 583.8, "HSE06": 603.5, "RPA@r²SCAN": 605.1}, {"member": "-1%", "r²SCAN+rVV10": 519.0, "r²SCAN": 522.8, "PBEsol": 478.8, "LDA": 490.9, "HSE06": 514.1, "RPA@r²SCAN": 517.4}, {"member": "0%", "r²SCAN+rVV10": 434.9, "r²SCAN": 440.3, "PBEsol": 397.0, "LDA": 405.3, "HSE06": 431.1, "RPA@r²SCAN": 435.8}, {"member": "1%", "r²SCAN+rVV10": 356.3, "r²SCAN": 363.1, "PBEsol": 321.0, "LDA": 325.9, "HSE06": 353.6, "RPA@r²SCAN": 359.3}, {"member": "2%", "r²SCAN+rVV10": 282.4, "r²SCAN": 290.3, "PBEsol": 250.1, "LDA": 252.0, "HSE06": 280.7, "RPA@r²SCAN": 287.3}, {"member": "3%", "r²SCAN+rVV10": 212.6, "r²SCAN": 221.2, "PBEsol": 183.5, "LDA": 182.8, "HSE06": 211.9, "RPA@r²SCAN": 219.0}], "agreement": {"margin": 2.0, "all methods": {"on_each_member's_sign": {"agree": 7, "disagree": 0}, "on_each_pair's_order": {"agree": 21, "disagree": 0}}, "r²SCAN against r²SCAN+rVV10": {"on_each_member's_sign": {"agree": 7, "disagree": 0}, "on_each_pair's_order": {"agree": 21, "disagree": 0}, "mean_difference": 4.81, "mean_absolute_difference_as_percent_of_the_mean_size": 1.1, "mean_absolute_difference_in_changes_between_members_as_percent_of_their_mean_size": 1.9}, "PBEsol against r²SCAN+rVV10": {"on_each_member's_sign": {"agree": 7, "disagree": 0}, "on_each_pair's_order": {"agree": 21, "disagree": 0}, "mean_difference": -37.2, "mean_absolute_difference_as_percent_of_the_mean_size": 8.3, "mean_absolute_difference_in_changes_between_members_as_percent_of_their_mean_size": 3.0}, "LDA against r²SCAN+rVV10": {"on_each_member's_sign": {"agree": 7, "disagree": 0}, "on_each_pair's_order": {"agree": 21, "disagree": 0}, "mean_difference": -28.1, "mean_absolute_difference_as_percent_of_the_mean_size": 6.3, "mean_absolute_difference_in_changes_between_members_as_percent_of_their_mean_size": 1.5}, "HSE06 against r²SCAN+rVV10": {"on_each_member's_sign": {"agree": 7, "disagree": 0}, "on_each_pair's_order": {"agree": 21, "disagree": 0}, "mean_difference": -3.87, "mean_absolute_difference_as_percent_of_the_mean_size": 0.9, "mean_absolute_difference_in_changes_between_members_as_percent_of_their_mean_size": 1.3}, "RPA@r²SCAN against r²SCAN+rVV10": {"on_each_member's_sign": {"agree": 7, "disagree": 0}, "on_each_pair's_order": {"agree": 21, "disagree": 0}, "mean_difference": 0.186, "mean_absolute_difference_as_percent_of_the_mean_size": 0.9, "mean_absolute_difference_in_changes_between_members_as_percent_of_their_mean_size": 2.9}}}, {"quantity": "the barrier on the lowest free path found, in meV per formula unit", "methods_and_checks": ["DFT, from structures that the learned potential PET-MAD proposed. Each semilocal functional has its own relaxations, and any other method is a single point on those of r²SCAN+rVV10. A film is a bulk cell, strained from its own composition's stress-free wurtzite phase. A barrier is its top over the starting state, so it leaves out the larger climb from any lower structure on the way. On a free path the rows of atoms needn't reverse in step, so its barrier depends on the cell's size. The main method is r²SCAN+rVV10. The other methods have only the saddle that is highest in the main one. Barriers have no measured values. The nearest checks against measurements follow, for r²SCAN+rVV10. The steepest slope of a uniform reversal's energy against its polarisation, in stress-free cells, against alloy films' coercive fields: 4.0 times as large on 9 values (mark 50%). This missed our marks. In clamped AlScN it's 6 times. Films switch by nuclei and moving walls. That slope's relative changes, against those of coercive fields: the changes are 39% off; 12 of 14 go the right way. This met our marks."], "members": [{"member": "-3%", "r²SCAN+rVV10": 110.5, "r²SCAN": 105.8, "PBEsol": 108.6, "LDA": 113.0, "HSE06": 106.9}, {"member": "-2%", "r²SCAN+rVV10": 106.1, "r²SCAN": 101.7, "PBEsol": 104.1, "LDA": 108.2, "HSE06": 102.7}, {"member": "-1%", "r²SCAN+rVV10": 101.4, "r²SCAN": 97.4, "PBEsol": 99.2, "LDA": 103.2, "HSE06": 98.3}, {"member": "0%", "r²SCAN+rVV10": 95.9, "r²SCAN": 92.2, "PBEsol": 93.6, "LDA": 97.3, "HSE06": 93.0}, {"member": "1%", "r²SCAN+rVV10": 91.8, "r²SCAN": 88.4, "PBEsol": 89.2, "LDA": 92.5, "HSE06": 89.1}, {"member": "2%", "r²SCAN+rVV10": 86.8, "r²SCAN": 83.9, "PBEsol": 84.0, "LDA": 87.0, "HSE06": 84.4}, {"member": "3%", "r²SCAN+rVV10": 81.3, "r²SCAN": 78.8, "PBEsol": 78.1, "LDA": 80.9, "HSE06": 79.1}], "agreement": {"margin": 2.0, "all methods": {"on_each_member's_sign": {"agree": 7, "disagree": 0}, "on_each_pair's_order": {"agree": 21, "disagree": 0}}, "r²SCAN against r²SCAN+rVV10": {"on_each_member's_sign": {"agree": 7, "disagree": 0}, "on_each_pair's_order": {"agree": 21, "disagree": 0}, "mean_difference": -3.66, "mean_absolute_difference_as_percent_of_the_mean_size": 3.8, "mean_absolute_difference_in_changes_between_members_as_percent_of_their_mean_size": 7.5}, "PBEsol against r²SCAN+rVV10": {"on_each_member's_sign": {"agree": 7, "disagree": 0}, "on_each_pair's_order": {"agree": 21, "disagree": 0}, "mean_difference": -2.43, "mean_absolute_difference_as_percent_of_the_mean_size": 2.5, "mean_absolute_difference_in_changes_between_members_as_percent_of_their_mean_size": 4.3}, "LDA against r²SCAN+rVV10": {"on_each_member's_sign": {"agree": 7, "disagree": 0}, "on_each_pair's_order": {"agree": 21, "disagree": 0}, "mean_difference": 1.19, "mean_absolute_difference_as_percent_of_the_mean_size": 1.4, "mean_absolute_difference_in_changes_between_members_as_percent_of_their_mean_size": 10.0}, "HSE06 against r²SCAN+rVV10": {"on_each_member's_sign": {"agree": 7, "disagree": 0}, "on_each_pair's_order": {"agree": 21, "disagree": 0}, "mean_difference": -2.9, "mean_absolute_difference_as_percent_of_the_mean_size": 3.0, "mean_absolute_difference_in_changes_between_members_as_percent_of_their_mean_size": 4.9}}}, {"quantity": "the polarisation that reverses by the layered hexagonal structure, in μC/cm²", "methods_and_checks": ["DFT, from structures that the learned potential PET-MAD proposed. Each semilocal functional has its own relaxations, and any other method is a single point on those of r²SCAN+rVV10. A film is a bulk cell, strained from its own composition's stress-free wurtzite phase. The nearest checks against measurements follow, for r²SCAN+rVV10. The polarisation, against the remanent one of AlScN, AlBN, AlYN, AlGdN, GaScN and ZnMgO films: 7% off on 15 values (mark 10%); the changes are 37% off; 6 of 6 go the right way. This met our marks."], "members": [{"member": "-3%", "r²SCAN+rVV10": 149.8, "r²SCAN": 149.4, "PBEsol": 149.0, "LDA": 151.7}, {"member": "-2%", "r²SCAN+rVV10": 144.7, "r²SCAN": 144.4, "PBEsol": 143.8, "LDA": 146.3}, {"member": "-1%", "r²SCAN+rVV10": 139.8, "r²SCAN": 139.5, "PBEsol": 138.8, "LDA": 141.1}, {"member": "0%", "r²SCAN+rVV10": 134.9, "r²SCAN": 134.7, "PBEsol": 133.8, "LDA": 136.0}, {"member": "1%", "r²SCAN+rVV10": 130.3, "r²SCAN": 130.0, "PBEsol": 128.9, "LDA": 131.0}, {"member": "2%", "r²SCAN+rVV10": 125.6, "r²SCAN": 125.4, "PBEsol": 124.0, "LDA": 126.0}, {"member": "3%", "r²SCAN+rVV10": 121.0, "r²SCAN": 120.8, "PBEsol": 119.1, "LDA": 120.9}], "agreement": {"margin": 0.3, "all methods": {"on_each_member's_sign": {"agree": 7, "disagree": 0}, "on_each_pair's_order": {"agree": 21, "disagree": 0}}, "r²SCAN against r²SCAN+rVV10": {"on_each_member's_sign": {"agree": 7, "disagree": 0}, "on_each_pair's_order": {"agree": 21, "disagree": 0}, "mean_difference": -0.271, "mean_absolute_difference_as_percent_of_the_mean_size": 0.2, "mean_absolute_difference_in_changes_between_members_as_percent_of_their_mean_size": 0.7}, "PBEsol against r²SCAN+rVV10": {"on_each_member's_sign": {"agree": 7, "disagree": 0}, "on_each_pair's_order": {"agree": 21, "disagree": 0}, "mean_difference": -1.24, "mean_absolute_difference_as_percent_of_the_mean_size": 0.9, "mean_absolute_difference_in_changes_between_members_as_percent_of_their_mean_size": 3.8}, "LDA against r²SCAN+rVV10": {"on_each_member's_sign": {"agree": 7, "disagree": 0}, "on_each_pair's_order": {"agree": 21, "disagree": 0}, "mean_difference": 0.986, "mean_absolute_difference_as_percent_of_the_mean_size": 0.8, "mean_absolute_difference_in_changes_between_members_as_percent_of_their_mean_size": 6.7}}}]}